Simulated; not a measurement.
{"formula": "ScPd15Cu4", "space_group": "P4/mmm", "property": "orbital make-up of the electronic states", "method": {"name": "r²SCAN, with Löwdin's projections of the states", "program": "our DFT code", "known_error": "In our tests on 61 crystals, our DFT code and VASP agreed within 0.05 eV on a centre and 1 point on a share nine times in ten, but another choice of orbitals often changes a share by 10 to 60% of itself, and typically moves a centre by 0.1 eV, or by 0.3 for an early metal's d and 0.7 for a metal's p."}, "notes": ["Our DFT code projects the states on free atoms' orbitals, made orthogonal by Löwdin's method, and our own script averages over energy, so counts and shares are approximate.", "A shell's centre is the mean energy of the middle 80% of its filled states, over all its element's atoms, and its marks are the means around their 10% and 90% points. Its count includes its share of the bonds, so a formally empty shell has one too.", "Energies are from the Fermi level, and states are counted down to −12 eV, or −17 for Sc 3d. A shell may have gaps between its marks, so its centre is a mean and needn't be a level. Weight in a distant band can pull a mark far out, and the centre too.", "Densities of states are of both spins, and are converged to about 5%, except beside narrow peaks and in dips. Those at the Fermi level are averaged over about 0.1 eV, so beside a steep edge they take in its tail.", "The rest of the states lies in shells that aren't named, such as most elements' outer s, or in no orbital, as between the atoms. Most metals' empty p shells aren't projected on, so their neighbours' counts and shares take in part of that weight.", "The d shell of Sc is wide enough to take in part of the neighbours' states, so its weight in the filled states and at the Fermi level can be too high."], "values": {"filled_shells": {"Sc 3d": {"electrons_per_atom": 1.7, "centre_eV": -2.75, "lower_mark_eV": -4.7, "upper_mark_eV": -0.8}, "Pd 4d": {"electrons_per_atom": 9.3, "centre_eV": -2.69, "lower_mark_eV": -4.6, "upper_mark_eV": -0.7}, "Cu 3d": {"electrons_per_atom": 9.8, "centre_eV": -2.07, "lower_mark_eV": -3.7, "upper_mark_eV": -0.8}}, "states_at_the_fermi_level_per_eV_per_atom": 0.95, "mean_states_per_eV_per_atom_in_ranges_from_the_fermi_level": {"−1.5 to 0 eV": 1.68, "−0.3 to 0 eV": 0.98, "0 to 0.3 eV": 0.77, "0 to 1.5 eV": 0.38}, "shares_at_the_fermi_level_percent": {"Pd 4d": 85, "Cu 3d": 3, "Sc 3d": 1, "the rest": 10}, "states_at_the_fermi_level_per_eV_per_atom_of_its_element": {"Sc 3d": 0.24, "Pd 4d": 1.08, "Cu 3d": 0.15}}, "structure": {"cell": {"a": 3.872, "c": 19.276}, "sites": [["Sc", "1a", 0, 0, 0], ["Pd", "1c", 0.5, 0.5, 0], ["Pd", "2e", 0, 0.5, 0.5], ["Pd", "2h", 0.5, 0.5, 0.2046], ["Pd", "2h", 0.5, 0.5, 0.4022], ["Pd", "4i", 0, 0.5, 0.1056], ["Pd", "4i", 0, 0.5, 0.3038], ["Cu", "2g", 0, 0, 0.2059], ["Cu", "2g", 0, 0, 0.4015]], "relaxed_in": "r²SCAN", "starting_structure": "a calculated one from the Alexandria database"}, "ground_state": {"method": "r²SCAN", "program": "our DFT code", "energy_above_hull_meV_per_atom": 18, "magnetic_order": "none"}, "notes_on_the_results": {"notes": ["Within 1.5 eV of the Fermi level the density of states, per eV and atom and averaged over about 0.1 eV, is highest (2.48) at −0.70 eV. Within 1.5 eV of the Fermi level it is lowest (0.18) at the upper end of that range."]}, "run_times": {"this_property": ["Our DFT code, r²SCAN single point with density of states (20 atoms, 243 k-points, 1,156-point k-mesh for the density of states): 55 s on 16 vCPUs (Intel Xeon)."]}}